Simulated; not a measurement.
{"formula": "Sc3Mn3Al7Si5", "space_group": "P6_3/mmc", "property": "electric field gradients and quadrupole couplings", "method": {"name": "r²SCAN", "program": "dft", "known_error": "In our tests on 74 crystals, none a known magnet or with a U, 83 quadrupole couplings lay typically 10% from the measured ones, but small ones can be far off, and in four salts with nearly degenerate d orbitals Fe's Mössbauer splittings were mostly 1.6 to 3 times too large."}, "notes": ["The gradients are for atoms at rest. Vzz is the tensor's principal value of largest size. A coupling is the size of eQVzz/h, for the isotope's tabulated quadrupole moment Q (Stone, IAEA, INDC(NDS)-0833, 2021). A site's number counts its element's sites in the structure's order.", "The gradients are those of the magnetic state, whose order, uneven filling of the orbitals or slight distortion can give a site a gradient or an asymmetry that the structure's symmetry forbids. Where it makes a site's atoms differ, the largest is given. An NQR line leaves out the hyperfine field of that order, which would split it."], "caution": "Some of these results are doubtful; see the notes after them.", "structure": {"cell": {"a": 8.278, "c": 8.902}, "sites": [["Sc", "6h", 0.2005, 0.401, 0.25], ["Mn", "6g", 0.5, 0, 0], ["Al", "2b", 0, 0, 0.25], ["Al", "12k", 0.1643, 0.3286, 0.58], ["Si", "4f", "1/3", "2/3", 0.0374], ["Si", "6h", 0.5598, 0.1196, 0.25]], "relaxed_in": "r²SCAN", "starting_structure": "a measured one from the Crystallography Open Database"}, "values": {"sites": {"Sc": {"Vzz_1e21_V_per_m2": -0.37, "asymmetry": 0.34, "isotope": "45Sc", "quadrupole_coupling_size_MHz": 1.99, "highest_NQR_line_MHz": 0.421}, "Mn": {"Vzz_1e21_V_per_m2": -3.64, "asymmetry": 0.58, "isotope": "55Mn", "quadrupole_coupling_size_MHz": 29.0, "highest_NQR_line_MHz": 8.23}, "Al1": {"Vzz_1e21_V_per_m2": 1.61, "asymmetry": 0.0, "Vzz_axis": "along c", "isotope": "27Al", "quadrupole_coupling_size_MHz": 5.71, "highest_NQR_line_MHz": 1.71}, "Al2": {"Vzz_1e21_V_per_m2": -2.92, "asymmetry": 0.67, "Vzz_axis": "at right angles to c", "isotope": "27Al", "quadrupole_coupling_size_MHz": 10.4, "highest_NQR_line_MHz": 2.9}, "Si1": {"Vzz_1e21_V_per_m2": 4.08, "asymmetry": 0.0}, "Si2": {"Vzz_1e21_V_per_m2": -3.08, "asymmetry": 0.07}}}, "ground_state": {"method": "r²SCAN", "program": "dft", "energy_above_hull_meV_per_atom": 9, "magnetic_order": "antiferromagnetic"}, "notes_on_the_results": {"notes": ["By Löwdin's projections, Al1's p orbital along the axis of Vzz holds 0.73 electrons, and the two across it 0.83 each on average; Al2's p orbital along the axis of Vzz holds 0.86 electrons, and the two across it 0.69 each on average. These counts move charge from anions to cations, so they compare only between sites with like neighbours, and to about 0.03 electron. In our tests an imbalance of under 0.2 electron followed the gradient poorly.", "At Sc, Mn, Si1 and Si2, a coarser mesh of k-points may change the gradient by up to a quarter, or by 0.04 × 10²¹ V/m² where it is small.", "The remaining notes are on the crystal's structure and ground state.", "DFT often gives a metal weak moments that the real one lacks, so this one's may not be real."]}, "run_times": {"this_property": ["r²SCAN single point with electric field gradients, 2 runs (36 atoms, spin-polarised): 64 s (5×5×5 k-mesh) and 93 s (294 k-points) on 16 vCPUs (AMD EPYC).", "r²SCAN single point (36 atoms, 6×6×6 k-mesh, spin-polarised): 2.0 min on 16 vCPUs (AMD EPYC).", "Together these used 75 vCPU-minutes."]}}